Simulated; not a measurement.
{"formula": "GaSnTaO6", "space_group": "P-31c", "property": "effective masses", "method": {"name": "r²SCAN without spin–orbit coupling or phonons, as the bare bands' conductivity masses, averaged over each edge's carriers at 300 K", "program": "The DFT code and BoltzTraP2 26.3.1", "known_error": "We have no test on bands as narrow as its holes', whose masses depend strongly on the functional, and whose real carriers often hop as small polarons, while in our tests the electrons' masses of 12 semiconductors were 8% off HSE06's."}, "notes": ["A carrier's mass is the harmonic mean over directions.", "The distance to the next band is the least at one k-point, among the states within 0.1 eV of the edge.", "Coordinates of k are in the reciprocal axes of the conventional cell.", "The remaining notes are on the crystal's structure and ground state.", "In a wide-gap oxide of Ti, V, Nb, Ta, Mo or W, the gap in r²SCAN is typically 0 to 15% below the measured edge of absorption, by our tests."], "values": {"electron_mass_mₑ": 0.82, "electron_masses_by_direction_mₑ": {"in the ab plane": 0.87, "along c": 0.72}, "electron_density_of_states_mass_mₑ": 1.3, "effective_density_of_conduction_states_at_300_K_per_cm3": 3.6e+19, "conduction_bottom_at": "near k = (0.33, 0.33, 0.38)", "distance_to_the_next_conduction_band_eV": 0.82, "hole_mass_mₑ": 3.2, "hole_masses_by_direction_mₑ": {"in the ab plane": 9.8, "along c": 1.4}, "hole_density_of_states_mass_mₑ": 7.4, "effective_density_of_valence_states_at_300_K_per_cm3": 5e+20, "valence_top_at": "Γ", "distance_to_the_next_valence_band_eV": 0.0}, "structure": {"cell": {"a": 5.062, "c": 8.985}, "sites": [["Ga", "2c", "1/3", "2/3", 0.25], ["Sn", "2b", 0, 0, 0], ["Ta", "2d", "2/3", "1/3", 0.25], ["O", "12i", 0.0005, 0.3407, 0.6309]], "relaxed_in": "r²SCAN", "starting_structure": "a calculated one from the Alexandria database"}, "ground_state": {"method": "r²SCAN", "program": "dft", "energy_above_hull_meV_per_atom": 83, "magnetic_order": "none"}, "run_times": {"this_property": ["r²SCAN single point with band energies, 2 runs (18 atoms, 48 k-points): 6 s (bands at 2 k-points) and 12 s (bands at 40 k-points) on 4 vCPUs (AMD EPYC).", "r²SCAN single point with band energies, 4 runs (18 atoms, 48 k-points): from 13 s (bands at 249 k-points) to 25 s (bands at 320 k-points) on 16 vCPUs (AMD EPYC), summing to 72 s.", "BoltzTraP2, band interpolation and Boltzmann transport (18 atoms, 8 bands, 499 irreducible k-points): 11 s on 4 vCPUs (AMD EPYC).", "Together these used 21 vCPU-minutes."]}}